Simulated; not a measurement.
{"kind": "the pinning of a ferroelectric domain wall by a point defect", "material": "HfO₂", "phase": "the polar orthorhombic phase (Pca2₁), with its long axis a, its polar and spacer layers of oxygen stacked along b, and its polar axis c. Its non-polar parent is taken as the cubic fluorite", "condition": "on its own relaxed lattice", "wall": "180° wall on (010), with the tetragonal pattern reversed and the polar layers in register, which is locally Pbca", "domains": "B is A under the operation (a,b,−c) about a cation's site of the cubic fluorite. The tetragonal pattern is the oxygen columns' alternating shift along a.", "route": "As the wall moves, each oxygen stays within its own tetrahedron of cations. A layer at the wall can shear into the monoclinic phase, which may be lower, and isn't counted as a form of this wall.", "defect": "La in place of Hf paired with a vacancy of O, with a charge of +1", "site": "at (0, 0, 0) and (0.25, −0.25, −0.25) of the non-polar parent's cell. The oxygen's site has 3 cation neighbours in A and 3 in B", "method": "Plane-wave PAW DFT at 0 K, with no applied field and no zero-point energy, in our DFT code, whose builds are named with the runs below. The main method is r²SCAN+rVV10, on whose forces the structures were relaxed. The periodic cell has 168 sites and two walls, and is 35 Å long. Its vectors are held at the clean cell's, midway through a step. The defect repeats every 7.3 Å along the wall, one to 53 Å², and every energy is for that area. A uniform background balances its charge, with no correction. Its images make a charged sheet, whose field can attract a wall that is more polarisable than a domain. One wall was put at 4 places, 5.0 Å apart. At each, the defect began on its own site, wherever the switching had carried that, and its diffusion wasn't searched. Deep in a domain the defect lies 11.9 Å or more from either wall. Each time DFT relaxed it, the learned potential PET-MAD then relaxed 11 shaken copies, and DFT tried the lowest other forms that it found, and those from the wall's other places, if any. PET-MAD also relaxed up to 23 starts each time with one nearby oxygen moved by about 1 Å. DFT tried up to three low forms from those, and any like forms from the other places, short of a hop, which lowered none of the structures. Switching carries one part of the defect along, and a wall that leaves it behind wasn't calculated. A wall's stated distance leaves out any slide or lean of under a fifth of a step. At its lowest place, the host's moves and any empty site count from a clean cell whose wall lies only about there, which can shift them by 0.1 Å or more. A climbing elastic band joins each place to the next. It began on the clean wall's path, and on another too where PET-MAD found a lower one from other orders of the moving rows. Those bands passed 2 lower forms, each of which was relaxed as a further place, without shaken copies. Its band was split there, and the parts were relaxed again. So no one barrier is given for the step through the defect. The values in r²SCAN, PBEsol, LDA and HSE06 are single points on the main method's structures, stretched to each one's own lattice, which tend to agree better than separate relaxations would. Our DFT code's energies are on a shifted 2×2×1 k-mesh, at a cutoff of 540 eV (510 in HSE06). Its search for lower electronic states was on for each of those points, which were closed shells, without spin.", "numerical_checks": "For 55 cases in AlN, GaN and ZnO, a cell of 1.5 or 2 times the area, with longer columns, changed 54 bindings by 0.012 eV on average (7% of their mean size, and 0.15 eV at most, though some under 0.04 eV rose by half or more), and one by 0.22 eV, or 46% (GaN's N vacancy with a charge of +3, which took another form in the wider cell). But the barrier through the defect, less the clean wall's, fell in 46 of the 47 that have one, on average by about 100% of its mean size, and in nine enough to change its sign. For three defects in PbTiO₃, at 2.25 times the area, those two changes were 27% and 87%. For six at HfO₂'s Pbca wall, at twice the area, they were 7% and 104%, and for a charged vacancy the second changed sign. At another of HfO₂'s (010) walls three bindings fell by 8 to 38%, most for a charged vacancy that had held the wall partway through a step. So barriers, and such bindings, hold only for the cell that is named. Other walls of fluorites, and the niobates, hadn't been compared so. In 16 cases VASP's bindings on the same structures differed by 4% on average. Three times as many shaken copies changed none of 15 defects in AlN, HfO₂ and PbTiO₃ by over 1 meV, but shakes can miss a lower form altogether. Only fluorites can have had such starts, and the method says if they did. ", "lab_check": "No measured wall energy, barrier or binding energy was found for HfO₂ or ZrO₂, so these values are unchecked. Of the first twelve 180° walls calculated in Hf₀.₅Zr₀.₅O₂, the main method's lowest is the one that is locally Pbca, which is the one that has been imaged (PMC8814215). That is a weak test, since earlier calculations agree. A preprint's line scans find more La at two of HfO₂'s walls than in the domains (arXiv:2603.15041), and our mark, set beforehand, was that La paired with a vacancy binds by over 0.05 eV at more than half of the walls. It does so at four of the six that were calculated, one of them by only 0.07 eV, and the other two give no binding, since the vacancy hops. That too is weak, as it tests only a sign, and our rule for telling a hop was settled after those runs.", "doubts": ["Some of these results are doubtful; see the notes after them."], "frame": "The wall lies in the xy plane, with the domain A above it and B below, and a step moves it upwards, so that B grows. From the non-polar parent, A's cations are shifted against its anions towards +x, and B's towards −x, and at a 90° wall both towards +z as well. A row is a line of atoms along x.", "energy_deep_in_B_less_that_deep_in_A_eV": {"r²SCAN+rVV10": 0.315, "r²SCAN": 0.321, "PBEsol": 0.286, "LDA": 0.3, "HSE06": 0.359}, "clean_wall's_barrier_eV": {"r²SCAN+rVV10": 2.124, "r²SCAN": 2.063, "PBEsol": 1.937, "LDA": 1.975, "HSE06": 1.934}, "as_the_wall_passes": {"states": ["defect deep in A", "wall 8.2 Å below the pair's middle", "top of band 1, after a hop", "wall 3.1 Å below the pair's middle", "top of band 2", "wall 0.2 Å below the pair's middle, after a hop", "top of band 3, after a hop", "wall 1.9 Å above the pair's middle", "top of band 4", "wall 5.2 Å above the pair's middle, after a hop", "top of band 5", "wall 6.9 Å above the pair's middle", "defect deep in B"], "energies_eV": {"r²SCAN+rVV10": [0.0, -0.006, 1.179, 0.034, 0.289, -0.394, 0.56, 0.444, 1.441, -0.344, 0.397, 0.335, 0.315], "r²SCAN": [0.0, -0.008, 1.199, 0.019, 0.308, -0.423, 0.494, 0.438, 1.377, -0.321, 0.374, 0.344, 0.321], "PBEsol": [0.0, -0.008, 1.124, 0.019, 0.27, -0.397, 0.487, 0.398, 1.346, -0.324, 0.359, 0.308, 0.286], "LDA": [0.0, -0.007, 1.057, 0.033, 0.24, -0.399, 0.56, 0.417, 1.448, -0.373, 0.4, 0.32, 0.3], "HSE06": [0.0, -0.007, 1.089, 0.027, 0.297, -0.454, 0.503, 0.463, 1.358, -0.362, 0.387, 0.384, 0.359]}}, "in_r²SCAN+rVV10": {"clean_wall_energy_mJ_per_m2": -39, "single_domain": {"lattice_Å": {"a": 5.231, "b": 5.018, "c": 5.043}, "change_of_polarisation_as_the_wall_passes_by_Berry_phases_µC_per_cm2": 108.0}, "deep_in_A": {"La in place of Hf": {"distances_to_the_nearest_counter_ions_Å": [2.28, 2.3, 2.34, 2.36, 2.38, 2.42, 2.63, 3.63], "Bader_charge": 2.13}, "a vacancy of O": {"distances_of_the_nearest_counter_ions_from_the_empty_site_Å": [1.99, 2.29, 2.44, 3.31]}, "from_the_first_part_to_the_second_Å": [-1.73, 0.53, -0.83], "furthest_move_of_a_host_atom": "O, by 0.58 Å"}, "deep_in_B": {"La in place of Hf": {"distances_to_the_nearest_counter_ions_Å": [2.19, 2.25, 2.36, 2.39, 2.39, 2.43, 3.08, 3.1], "Bader_charge": 2.11}, "a vacancy of O": {"distances_of_the_nearest_counter_ions_from_the_empty_site_Å": [2.14, 2.34, 2.38, 3.28]}, "from_the_first_part_to_the_second_Å": [-0.67, 1.82, -0.91], "furthest_move_of_a_host_atom": "O, by 0.31 Å"}, "at_the_lowest_of_the_wall's_places": {"note": "The defect has left its named site here."}}, "from_the_last_filled_level_to_the_first_empty_one_on_the_k-mesh_deep_in_A_deep_in_B_and_at_the_lowest_place_eV": {"about": "The charged sheet bends the bands across this cell, which can narrow these by 1 eV or more, and in a squat cell its images can widen them. So they're neither the crystal's gap nor a lone defect's level.", "r²SCAN+rVV10": [3.86, 3.41, 4.27], "HSE06": [4.88, 4.45, 5.34], "with_the_walls_and_no_defect": {"r²SCAN+rVV10": 5.1, "HSE06": 6.25}}, "structure_in_r²SCAN+rVV10": {"about": "The atoms within 3.9 Å of the first-named part of the defect at the lowest of the wall's places, in Å from it. It has hopped there, and a vacancy's centre is still its old site.", "atoms": ["La 0.000 0.000 0.000", "O -1.384 -1.324 1.256", "O 1.066 1.869 -1.013", "O -1.951 0.988 -1.024", "O 1.375 1.226 1.590", "O 1.278 -1.603 1.338", "O 1.325 -1.575 -1.365", "O -1.304 1.416 1.573", "O -1.430 -1.706 -1.470", "Hf -2.361 -0.145 -2.596", "Hf -2.437 2.546 0.184", "Hf 2.616 2.384 0.242", "Hf -2.583 -0.154 2.510", "Hf -0.088 -2.502 2.601", "Hf 2.495 -0.220 2.613", "Hf 0.093 -2.440 -2.750", "O 0.683 -0.727 3.549", "Hf 0.020 2.686 2.567", "Hf 2.606 -2.685 0.184", "Hf -2.427 -2.847 0.242", "O 3.551 0.884 -0.982", "Hf 2.795 -0.260 -2.549", "Hf 0.263 2.790 -2.578", "O -0.997 1.243 -3.504"]}, "notes_on_the_results": {"doubts": ["In 4 of the 13 states, which are marked below, an atom has entered the vacancy's cage of counter-ions or gone over halfway to its site, or lies over 1.8 Å off the clean wall's path. Their energies include that hop, so no binding, barrier or difference between the domains is given that would rest on them.", "Deep in A the search also found a form that is 0.53 eV lower in r²SCAN+rVV10. It isn't counted, since an atom had hopped or too much of the host had moved, so the form that is counted is only metastable.", "Band 1 passes a form that lies at least 475 meV below both its ends (29% of its height), which the values leave out.", "Band 1 has a well on its way. Between its images the highest climbs, upwards and downwards, are 1.66 and 1.47 eV in r²SCAN+rVV10, while the other values count only its top and its ends.", "Band 3 has a well on its way. Between its images the highest climbs, upwards and downwards, are 0.95 and 0.17 eV in r²SCAN+rVV10, while the other values count only its top and its ends."]}, "run_times": ["r²SCAN+rVV10 relaxation of the unit cell in our DFT code, with starts or steps proposed by the learned potential PET-MAD, and its Berry phases (12 atoms): 73 s on 8 vCPUs (AMD EPYC).", "r²SCAN+rVV10 relaxations and elastic bands of a clean wall in our DFT code, with starts or steps proposed by the learned potential PET-MAD and a rough term for long-range fields (84 atoms): 2,185 s on 16 vCPUs (AMD EPYC).", "r²SCAN+rVV10 single points in our DFT code, with a search for lower electronic states, 3 runs (84 to 168 atoms): 265 to 4,021 s each on 16 vCPUs (AMD EPYC, Intel Xeon).", "r²SCAN+rVV10 relaxations and elastic bands of the clean wall in the defect's cell, in our DFT code, with starts or steps proposed by the learned potential PET-MAD (168 atoms): 2,914 s on 16 vCPUs (AMD EPYC).", "r²SCAN+rVV10 relaxations of the defect with the wall at one place, in our DFT code, with starts or steps proposed by the learned potential PET-MAD, 8 runs (167 atoms): 248 to 420 s each on 16 vCPUs (AMD EPYC, Intel Xeon).", "r²SCAN+rVV10 relaxations in our DFT code, where the defect's forms at the wall's places differed, from each other's, 2 runs (167 atoms): 6 to 676 s each on 16 vCPUs (AMD EPYC).", "a search by the learned potential PET-MAD for forms of the defect with one anion moved far, and r²SCAN+rVV10 relaxations in our DFT code of any low ones, 6 runs (167 atoms): 252 to 934 s each on 16 vCPUs (Intel Xeon).", "r²SCAN+rVV10 elastic bands of one step of the wall, in our DFT code, with starts or steps proposed by the learned potential PET-MAD, 3 runs (167 atoms): 3,453 to 5,307 s each on 16 vCPUs (AMD EPYC, Intel Xeon).", "r²SCAN+rVV10 elastic band in our DFT code, repeated with more images, with starts or steps proposed by the learned potential PET-MAD, 4 runs (167 atoms): 594 to 1,776 s each on 16 vCPUs (AMD EPYC, Intel Xeon).", "r²SCAN relaxation of the unit cell in our DFT code, with starts or steps proposed by the learned potential PET-MAD, and its Berry phases (12 atoms): 61 s on 8 vCPUs (AMD EPYC).", "r²SCAN single points in our DFT code, with a search for lower electronic states, 2 runs (167 to 168 atoms): 803 to 2,431 s each on 16 vCPUs (Intel Xeon).", "PBEsol relaxation of the unit cell in our DFT code, with starts or steps proposed by the learned potential PET-MAD, and its Berry phases (12 atoms): 63 s on 8 vCPUs (AMD EPYC).", "PBEsol single points in our DFT code, with a search for lower electronic states, 2 runs (167 to 168 atoms): 190 to 482 s each on 16 vCPUs (Intel Xeon).", "LDA relaxation of the unit cell in our DFT code, with starts or steps proposed by the learned potential PET-MAD, and its Berry phases (12 atoms): 55 s on 8 vCPUs (AMD EPYC).", "LDA single points in our DFT code, with a search for lower electronic states, 2 runs (167 to 168 atoms): 209 to 573 s each on 16 vCPUs (AMD EPYC).", "HSE06 relaxation of the unit cell in our DFT code, with starts or steps proposed by the learned potential PET-MAD (12 atoms): 63 s on 8 vCPUs (AMD EPYC).", "HSE06 single points in our DFT code, with a search for lower electronic states, 2 runs (167 to 168 atoms): 111 to 288 s each on one H100."]}